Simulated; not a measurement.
{"formula": "HfZrIr", "space_group": "Pnma", "property": "orbital make-up of the electronic states", "method": {"name": "r²SCAN, with Löwdin's projections of the states", "program": "our DFT code", "known_error": "In our tests on 61 crystals, our DFT code and VASP agreed within 0.05 eV on a centre and 1 point on a share nine times in ten, but another choice of orbitals often changes a share by 10 to 60% of itself, and typically moves a centre by 0.1 eV, or by 0.3 for an early metal's d and 0.7 for a metal's p."}, "notes": ["Our DFT code projects the states on free atoms' orbitals, made orthogonal by Löwdin's method, and our own script averages over energy, so counts and shares are approximate.", "A shell's centre is the mean energy of the middle 80% of its filled states, over all its element's atoms, and its marks are the means around their 10% and 90% points. Its count includes its share of the bonds, so a formally empty shell has one too.", "Energies are from the Fermi level, and states are counted down to −12 eV, or −17 for Hf 5d and Zr 4d. A shell may have gaps between its marks, so its centre is a mean and needn't be a level. Weight in a distant band can pull a mark far out, and the centre too.", "Densities of states are of both spins, and are converged to about 5%, except beside narrow peaks and in dips. Those at the Fermi level are averaged over about 0.1 eV, so beside a steep edge they take in its tail.", "The rest of the states lies in shells that aren't named, such as most elements' outer s, or in no orbital, as between the atoms. Most metals' empty p shells aren't projected on, so their neighbours' counts and shares take in part of that weight.", "These states are calculated without spin–orbit coupling, which would split Hf 5d and Ir 5d."], "structure": {"cell": {"a": 6.63, "b": 4.492, "c": 8.139}, "sites": [["Hf", "4c", 0.1489, 0.25, 0.0825], ["Zr", "4c", 0.0079, 0.25, 0.6751], ["Ir", "4c", 0.246, 0.25, 0.4131]], "relaxed_in": "r²SCAN", "starting_structure": "a calculated one from the Open Quantum Materials Database"}, "values": {"filled_shells": {"Hf 5d": {"electrons_per_atom": 3.0, "centre_eV": -2.53, "lower_mark_eV": -4.5, "upper_mark_eV": -0.4}, "Zr 4d": {"electrons_per_atom": 3.0, "centre_eV": -2.29, "lower_mark_eV": -4.5, "upper_mark_eV": -0.4}, "Ir 5d": {"electrons_per_atom": 7.9, "centre_eV": -3.42, "lower_mark_eV": -4.3, "upper_mark_eV": -2.3}}, "states_at_the_fermi_level_per_eV_per_atom": 0.72, "mean_states_per_eV_per_atom_in_ranges_from_the_fermi_level": {"−1.5 to 0 eV": 0.75, "−0.3 to 0 eV": 0.68, "0 to 0.3 eV": 0.68, "0 to 1.5 eV": 0.96}, "shares_at_the_fermi_level_percent": {"Zr 4d": 36, "Hf 5d": 32, "Ir 5d": 11, "the rest": 20}, "states_at_the_fermi_level_per_eV_per_atom_of_its_element": {"Hf 5d": 0.7, "Zr 4d": 0.79, "Ir 5d": 0.25}}, "ground_state": {"method": "r²SCAN", "program": "our DFT code", "energy_above_hull_meV_per_atom": 0, "magnetic_order": "none"}, "notes_on_the_results": {"notes": ["Within 1.5 eV of the Fermi level the density of states, per eV and atom and averaged over about 0.1 eV, is highest (1.49) at +1.35 eV. Within 1.5 eV of the Fermi level it is lowest (0.40) at +0.45 eV."]}, "run_times": {"this_property": ["Our DFT code, r²SCAN single point with density of states (12 atoms, 240 k-points, 1,200-point k-mesh for the density of states): 63 s on 16 vCPUs (Intel Xeon)."]}}